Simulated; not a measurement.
{"formula": "La4Zn3Si", "space_group": "P4/mmm", "property": "plasma frequency and Fermi velocity", "method": {"name": "r²SCAN", "program": "The DFT code and BoltzTraP2 26.3.1", "known_error": "In our tests on 28 metals, its plasma frequencies missed the measured ones by 13% in the median and were mostly too high, most of all in the magnets Fe and FeSn, at 1.7 and 2.6 times the measured."}, "notes": ["BoltzTraP2 interpolated the bands from 637 irreducible k-points. The sums over the Fermi surface are at 300 K, without spin–orbit coupling. The plasma frequency is Drude's, unscreened. All electrons are taken to have one mean free path λ, which isn't calculated. Correlations that make electrons heavier are left out."], "structure": {"cell": {"a": 3.82, "c": 14.486}, "sites": [["La", "2g", 0, 0, 0.1256], ["La", "2g", 0, 0, 0.3895], ["Zn", "1c", 0.5, 0.5, 0], ["Zn", "2h", 0.5, 0.5, 0.2499], ["Si", "1d", 0.5, 0.5, 0.5]], "relaxed_in": "r²SCAN", "starting_structure": "a calculated one from the Alexandria database"}, "values": {"plasma_frequency_eV": 2.61, "rms_fermi_velocity_1e5_m_per_s": 2.73, "resistivity_times_mean_free_path_1e-16_ohm_m2": 22.3, "lowest_plasma_frequency_eV": 2.35, "highest_plasma_frequency_eV": 2.73, "resistivity_times_mean_free_path_along_best_axis_1e-16_ohm_m2": 20.2, "resistivity_times_mean_free_path_along_worst_axis_1e-16_ohm_m2": 28.4}, "ground_state": {"method": "r²SCAN", "program": "dft", "energy_above_hull_meV_per_atom": 78, "magnetic_order": "none"}, "notes_on_the_results": {"notes": ["The plasma frequency is 2.73 eV in the ab plane and 2.35 along c, with a root mean square of 2.61. On their own k-mesh, these sums have 0.92 states per eV and atom at the Fermi level.", "The resistivity times λ is 20.2 × 10⁻¹⁶ Ω m² in the ab plane and 28.4 along c, with a harmonic mean of 22.3."]}, "run_times": {"this_property": ["r²SCAN single point with band energies, 2 runs (8 atoms, 200 k-points): 22 s (bands at 56 k-points) and 31 s (bands at 110 k-points) on 4 vCPUs (Intel Xeon).", "r²SCAN single point with band energies, 5 runs (8 atoms, 200 k-points): from 27 s (bands at 320 k-points) to 47 s (bands at 637 k-points) on 16 vCPUs (Intel Xeon), summing to 2.9 min.", "BoltzTraP2, band interpolation and Boltzmann transport, 4 runs (8 atoms): from 5 s (8 bands, 266 irreducible k-points) to 7 s (8 bands, 637 irreducible k-points) on 4 vCPUs (Intel Xeon), summing to 26 s.", "Together these used 51 vCPU-minutes."]}}